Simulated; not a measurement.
{"formula": "Sr3Al2As4", "space_group": "C2/c", "property": "vacancy", "of": {"defect": "As vacancy", "site": ["As", "8f", 0.159, 0.0822, 0.5741], "charge": 0}, "method": {"name": "r²SCAN+rVV10 supercell, relaxed in a fixed cell", "program": "dft", "known_error": "In 25 pure metals the vacancy's energy was 0.3 eV from the measured one on average and up to 1.1 eV off, and five vacancies other than O's in compounds with a gap were 0.2 to 1.1 eV too low; no alloy or metallic compound was checked, and of magnetic compounds only two oxides, whose O vacancies were 0.3 and 0.9 eV too high."}, "notes": ["It is in a supercell of 72 atoms that repeats every 12.5 Å.", "In the compound the chemical potential of As is at most its element's, and wherever it is lower, the vacancy costs less by as much.", "Only the neutral defect was calculated, though in a crystal with a gap a charged one may cost less.", "An element's sites are numbered in the order in which the structure lists them.", "The remaining notes are on the crystal's structure and ground state.", "The gap in r²SCAN+rVV10 is typically 20 to 30% too narrow, by our tests."], "structure": {"cell": {"a": 13.5, "b": 10.442, "c": 6.806, "beta": 90.48}, "sites": [["Sr", "4e", 0, 0.0982, 0.25], ["Sr", "8f", 0.1221, 0.3704, 0.5381], ["Al", "8f", 0.205, 0.1234, 0.9189], ["As", "8f", 0.116, 0.3245, 0.0245], ["As", "8f", 0.159, 0.0822, 0.5741]], "relaxed_in": "r²SCAN+rVV10", "starting_structure": "a calculated one from the Materials Project"}, "values": {"formation_energy_with_its_atom_put_in_its_element_eV": 3.56, "the_same_with_no_atom_moved_eV": 3.79, "element_as": "grey As (space group R-3m)", "change_of_net_moment_muB": 1.0}, "ground_state": {"method": "r²SCAN+rVV10", "program": "dft", "energy_above_hull_meV_per_atom": 0, "magnetic_order": "none"}, "notes_on_the_results": {"notes": ["Of the sites that DFT relaxed, the cheapest is As2.", "Relaxing moves the nearest atoms: 2 Al by 0.08 to 0.25 Å inwards.", "The crystal's gap in r²SCAN+rVV10 is 1.48 eV, and the vacancy leaves 1.0 electrons in it, about 0.7 eV above the valence band. Its empty levels lie down to about 0.1 eV under the conduction band.", "A learned potential (PET-OMat) gave DFT its first guesses, and found no other low minimum by pushing the atoms around this vacancy. Also relaxed: As1, 0.31 eV higher (its largest move is Al's 0.30 Å, its shortest new contact is Al–Al at 2.69 Å and its highest filled level lies about 0.9 eV above the valence band)."]}, "run_times": {"this_property": ["The learned potential PET-OMat, relaxations of a supercell with a vacancy (71 atoms, 2 defect positions): 63 s on 16 vCPUs (AMD EPYC).", "r²SCAN+rVV10 relaxation in a fixed cell, 5 runs (3 k-points): from 31 s (72 atoms, 4 steps) to 2.3 min (71 atoms, spin-polarised, 6 steps) on 16 vCPUs, summing to 5.8 min.", "r²SCAN+rVV10 single point, 7 runs (71 atoms, spin-polarised): from 28 s (3 k-points) to 3.1 min (8 k-points) on 16 vCPUs, summing to 7.7 min.", "r²SCAN+rVV10 single point, 2 runs (18 atoms): 12 s (12 k-points) and 19 s (32 k-points) on 4 vCPUs (Intel Xeon).", "Together these used 3.9 vCPU-hours.", "Its runs, timed or not, include those on the perfect crystal, but not any shared ones behind its element's energy."]}}